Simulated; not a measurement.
{"formula": "C7H9NO", "space_group": "Pc", "property": "Bader charges", "method": {"name": "r²SCAN+rVV10, with Bader's analysis of the density", "program": "our DFT code", "known_error": "In our tests on over 100 crystals, our DFT code's and VASP's mean charges of an element differed by 0.01 e in the median, and by about 0.3 e at most, in perchlorates, where our DFT code's match a calculation with all the electrons."}, "notes": ["Sites are numbered by element in the order of the structure's list, and are given only where an element's atoms differ by 0.05 e or more.", "A Bader charge is not an oxidation state: in a salt it's usually smaller, and in an alloy it also counts how the atoms share the space.", "Our own script averages the atoms' charges, and gives any maximum of the density on a bond between two like atoms of a non-metal or metalloid to those atoms.", "The remaining notes are on the crystal's structure and ground state.", "In a crystal of molecules, the gap in r²SCAN+rVV10 was typically 35 to 45% narrower than by G₀W₀ in our tests."], "structure": {"cell": {"a": 5.483, "b": 7.705, "c": 7.733, "beta": 111.73}, "sites": [["C", "2a", 0, 0.1294, 0], ["C", "2a", 0.0461, 0.2997, 0.748], ["C", "2a", 0.255, 0.1743, 0.1168], ["C", "2a", 0.2974, 0.3442, 0.8683], ["C", "2a", 0.4043, 0.2833, 0.0503], ["C", "2a", 0.8977, 0.1911, 0.8172], ["C", "2a", 0.9344, 0.3617, 0.5507], ["H", "2a", 0.056, 0.4633, 0.5266], ["H", "2a", 0.2358, 0.0413, 0.3397], ["H", "2a", 0.4141, 0.4272, 0.8156], ["H", "2a", 0.4875, 0.1765, 0.3956], ["H", "2a", 0.6034, 0.3173, 0.139], ["H", "2a", 0.5637, 0.0659, 0.7552], ["H", "2a", 0.7359, 0.4129, 0.5157], ["H", "2a", 0.9219, 0.2558, 0.4528], ["H", "2a", 0.8805, 0.0468, 0.0507], ["O", "2a", 0.6555, 0.1469, 0.6977], ["N", "2a", 0.3678, 0.0984, 0.2941]], "relaxed_in": "r²SCAN+rVV10", "starting_structure": "a measured one from the Crystallography Open Database"}, "values": {"mean_charges_e": {"C": 0.11, "H": 0.19, "O": -1.23, "N": -1.22}, "charges_of_unlike_sites_e": {"C1": -0.06, "C2": 0.01, "C3": 0.37, "C4": -0.04, "C5": -0.04, "C6": 0.52, "C7": -0.02, "H1": 0.05, "H2": 0.42, "H3": 0.05, "H4": 0.44, "H5": 0.04, "H6": 0.62, "H7": 0.01, "H8": 0.0, "H9": 0.07}, "mean_basin_volumes_Å3": {"C": 10.1, "H": 5.4, "O": 15.8, "N": 14.9}}, "ground_state": {"method": "r²SCAN+rVV10", "program": "our DFT code", "energy_above_hull_meV_per_atom": 125, "magnetic_order": "none"}, "notes_on_the_results": {"notes": ["The remaining notes are on the crystal's structure and ground state.", "Its volume ends 6% smaller than in the measured structure from which it began. The calculation leaves out thermal and zero-point expansion."]}, "run_times": {"this_property": ["Our DFT code, r²SCAN+rVV10 single point with Bader charges (36 atoms, 150 k-points): 17 s on 16 vCPUs (AMD EPYC)."]}}